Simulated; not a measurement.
{"formula": "Zr2RhCu", "space_group": "Amm2", "property": "relaxed structure and formation energy", "method": {"name": "r²SCAN", "program": "dft", "known_error": "On alloys and other crystals with few anions or none in our tests, it missed measured formation enthalpies by 0.05 eV per atom and volumes by 1.5% on average. Its competing phases and elements may have used any of our builds. Put on one zero, their energies agreed within 0.13 meV per atom in nine of ten, but about one magnetic run in fifty ended in another state."}, "notes": ["A learned potential took the relaxation's first steps, and DFT finished it. No distortion of lower symmetry was looked for, except any that an order of spins or orbitals brings, so the crystal may be unstable against one.", "The hull is built from a list of measured and predicted phases of these elements, in the same method. Most of those were relaxed by a learned potential and then loosely by DFT, which in a few left the potential's cell as it was.", "In our tests the cohesive energies of 22 transition metals missed by 0.4 eV per atom on average, and a compound carries its elements' errors in proportion.", "The states at the Fermi level are averaged over about 0.1 eV.", "A label such as Zr1 counts that element's sites, in the structure's order.", "The formation energy is relative to ω-Zr (lower in r²SCAN than its usual form), fcc Rh and fcc Cu."], "values": {"formation_energy_eV_per_atom": -0.509, "energy_above_hull_meV_per_atom": 23, "cohesive_energy_eV_per_atom": 5.69, "band_gap_eV": 0.0, "states_at_fermi_level_per_eV_per_atom": 0.84, "unenhanced_sommerfeld_coefficient_mJ_per_K2_per_mol_of_atoms": 1.98, "density_g_per_cm3": 8.07, "volume_Å3_per_atom": 17.94, "magnetic_order": "none", "dimensions_of_bonding": 3, "is_polar": true, "nearest_neighbours_Å": {"Rh–Cu": 2.72, "Zr–Rh": 2.74, "Zr–Cu": 2.75}, "neighbours": {"Zr1": "4 Cu at 2.75 Å, 3 Rh (1 at 2.78 and 2 at 2.85 Å) and 8 Zr (2 at 3.36, 4 at 3.49 and 2 at 3.55 Å)", "Zr2": "4 Rh at 2.74 Å, 3 Cu (1 at 2.80 and 2 at 2.84 Å) and 8 Zr (2 at 3.36, 4 at 3.49 and 2 at 3.55 Å)", "Rh": "2 Cu at 2.72 Å and 7 Zr (4 at 2.74, 1 at 2.78 and 2 at 2.85 Å)", "Cu": "2 Rh at 2.72 Å and 7 Zr (4 at 2.75, 1 at 2.80 and 2 at 2.84 Å)"}, "shortest_distances_of_other_pairs_Å": {"Rh–Rh": 3.36, "Cu–Cu": 3.36}, "lowest_mixture_of_other_formulas": [{"formula": "ZrRh", "space_group": "Pnma", "share_of_atoms": 0.435, "formation_energy_eV_per_atom": -0.871, "structure_is_from": "the Materials Project"}, {"formula": "Zr7Cu10", "space_group": "Cmce", "share_of_atoms": 0.37, "formation_energy_eV_per_atom": -0.183, "structure_is_from": "the Materials Project"}, {"formula": "Zr4RhCu", "space_group": "P4/nbm", "share_of_atoms": 0.196, "formation_energy_eV_per_atom": -0.377, "structure_is_from": "our own calculations"}], "energy_above_that_mixture_meV_per_atom": 11}, "structure": {"cell": {"a": 4.192, "b": 3.363, "c": 10.179}, "sites": [["Zr", "2a", 0, 0, 0], ["Zr", "2b", 0.5, 0, 0.2811], ["Rh", "2a", 0, 0, 0.7265], ["Cu", "2b", 0.5, 0, 0.5557]], "relaxed_in": "r²SCAN", "before_relaxation": {"source": "a calculated one from the Alexandria database", "space_group": "Pm", "cell": {"a": 3.367, "b": 4.267, "c": 5.336, "beta": 107.32}, "sites": [["Zr", "1a", 0, 0, 0], ["Zr", "1b", 0.2745, 0.5, 0.5703], ["Rh", "1a", 0.7198, 0, 0.4559], ["Cu", "1b", 0.5567, 0.5, 0.1177]]}}, "notes_on_the_results": {"notes": ["The crystal's relaxation began in space group Pm with 4 atoms in the primitive cell, and ended within 0.03 Å of the higher symmetry of space group Amm2.", "The crystal lies 23 meV per atom above another structure of this formula, one from Alexandria in space group P2_1/m. That structure has a formation energy of −0.532 eV per atom and 17.9 Å³ per atom, and is listed with 8 atoms in its primitive cell. On its own mesh of k-points, that structure's gap is zero in r²SCAN.", "No lower state came from starting with parallel or opposed spins."]}, "run_times": {"relaxation_and_ground_state": ["The learned potential PET-MAD, first guess at the structure, which DFT may not use (4 atoms): 6 s on 4 vCPUs (AMD EPYC).", "r²SCAN single point, 11 runs: from 8 s (4 atoms, 504 k-points, light settings) to 51 s (8 atoms, 240 k-points, spin-polarised, light settings) on 4 vCPUs, summing to 3.9 min.", "r²SCAN single point (8 atoms, 273 k-points, spin-polarised, light settings): 7 s on 16 vCPUs (AMD EPYC).", "r²SCAN relaxation (4 atoms, 528 k-points, 8 steps): 43 s on 4 vCPUs (Intel Xeon).", "r²SCAN relaxation (4 atoms, 2,940 k-points, 7 steps): 36 s on 16 vCPUs (AMD EPYC).", "r²SCAN single point with band energies (4 atoms, 576 k-points, bands at 490 k-points): 31 s on 4 vCPUs (AMD EPYC).", "Together these used 32 vCPU-minutes."]}}